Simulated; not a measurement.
{"formula": "BN", "space_group": "F-43m", "property": "a first look at the phonon spectrum and its stability", "method": {"name": "harmonic phonons in a learned potential, starting from the crystal as relaxed in r²SCAN", "program": "the learned potential PET-OMat", "settings": {"potential": "PET-OMat"}, "run_in": "PET-OMat", "by_quantity": ["standard entropy: PET-OMat, harmonic, on a structure that the potential relaxed and DFT didn't, at 298 K", "heat capacity: PET-OMat, harmonic, at constant volume, on a structure that the potential relaxed and DFT didn't, at 298 K", "highest phonon at Γ without LO–TO splitting: PET-OMat, harmonic, on a structure that the potential relaxed and DFT didn't"], "in_general": "The potential, and not DFT, relaxes the crystal. Force constants come from moving each atom in a supercell. A potential has no electric fields or spins, so the LO–TO splitting is missing. In PET-MAD, 14 of 217 non-magnetic crystals known at room temperature have imaginary modes, and nine in ten of the stable ones' entropies lie within 8% of measured ones (CRC Handbook; Robie and Hemingway, 1995). The potential gives the forces, and no DFT is run. Our own scripts relax the crystal, and find the force constants and frequencies at the calculated wavevectors. phonopy interpolates, and the scripts sum over its modes."}, "notes": ["Dispersion: every mode's frequency in cm⁻¹ along three lines from Γ, in the reciprocal axes of the conventional cell, up to the wave that doubles the primitive cell. A point with * is interpolated."], "structure": {"cell": {"a": 3.61}, "sites": [["B", "4a", 0, 0, 0], ["N", "4c", 0.25, 0.25, 0.25]], "relaxed_in": "r²SCAN", "starting_structure": "a measured one from the Crystallography Open Database"}, "values": {"has_no_imaginary_phonon_by_a_learned_potential": true, "lowest_optical_phonon_at_Γ_(negative_if_imaginary)_by_a_learned_potential_in_cm⁻¹": 1010, "highest_phonon_at_Γ_without_the_LO_shift_by_a_learned_potential_in_cm⁻¹": 1010, "lowest_phonon_among_the_waves_that_double_the_cell_(negative_if_imaginary)_by_a_learned_potential_in_cm⁻¹": 466, "most_imaginary_phonon_(negative_or_0_if_there_is_none)_by_a_learned_potential_in_cm⁻¹": 0, "top_of_the_phonon_spectrum_by_a_learned_potential_in_cm⁻¹": 1214, "mean_phonon_frequency_by_a_learned_potential_in_cm⁻¹": 821, "ratio_of_the_lowest_phonon_gap's_upper_edge_to_its_lower_(1_if_there_is_no_gap)_by_a_learned_potential": 1, "zero-point_energy_by_a_learned_potential_in_meV_per_atom": 152.7, "vibrational_entropy_at_298_K_by_a_learned_potential_in_J/(K·mol_of_atoms)": 3.6, "harmonic_heat_capacity_at_298_K_by_a_learned_potential_in_J/(K·mol_of_atoms)": 8.5}, "notes_on_the_results": {"notes": ["Harmonic phonons in the learned potential PET-OMat, which learned PBE, from moving each atom in a supercell at least 12 Å across. The potential itself relaxed the crystal, to 5.94 Å³ per atom, and every value here is for that structure, which DFT didn't relax. The potential has no electric fields, so a polar insulator's LO–TO splitting is missing, and the top of its spectrum may be too low.", "Stability: no mode is imaginary at the wavevectors that were calculated, and the interpolation finds none between them, though it can miss a weak instability to a uniform strain.", "At Γ the optical modes are at 1010 (×3) cm⁻¹. The whole spectrum's top is 1214 cm⁻¹.", "On the zone's boundary, where a wave doubles the cell, the lowest mode at each point is 466 cm⁻¹ at L and 674 cm⁻¹ at X. The softest has 57% of its kinetic energy on N and 43% on B, and moves the atoms mostly across the wavevector.", "The spectrum has no gap wider than 6 cm⁻¹.", "The mean frequency is 821 cm⁻¹. By element it is 845 for B and 797 for N. At 298 K the root-mean-square displacement along one axis is 0.049 Å for B and 0.045 Å for N.", "The zero-point energy is 152.7 meV per atom, and the vibrational free energy, with it, is 150 meV per atom at 298 K, 124 at 600 K and 47 at 1000 K. At 298 K the entropy is 3.6 and the heat capacity at constant volume 8.5 J/(K·mol of atoms), which is 34% of 3R. These leave out anharmonicity, thermal expansion and any part of the electrons or spins.", "Along (ζ, 0, 0), ζ = 0: 0 (×3), 1010 (×3); ζ = 1/4*: 260 (×2), 325, 1005 (×2), 1137; ζ = 1/2: 454 (×2), 632, 962 (×2), 1210; ζ = 3/4*: 606 (×2), 868, 911 (×2), 1173; ζ = 1: 674 (×2), 878 (×2), 989, 1122.", "Along (ζ, ζ, 0), ζ = 0: as above; ζ = 1/4: 286, 355, 473, 985, 993, 1203; ζ = 1/2: 511, 664, 756, 931, 988, 1105; ζ = 3/4: 638, 831, 853, 889, 944, 1045; ζ = 1: 674 (×2), 878 (×2), 989, 1122.", "Along (ζ, ζ, ζ), ζ = 0: as above; ζ = 1/8*: 199 (×2), 320, 1004 (×2), 1124; ζ = 1/4*: 343 (×2), 594, 987 (×2), 1200; ζ = 3/8*: 431 (×2), 830, 965 (×2), 1134; ζ = 1/2: 466 (×2), 931, 954 (×2), 1097."]}, "run_times": {"this_calculation": ["The learned potential PET-OMat, relaxation, and finite-displacement phonons in a supercell (256 atoms, 12 displacements): 15 s on 4 vCPUs (AMD EPYC).", "phonopy, phonon spectrum and thermal properties from given force constants (2 atoms): 2 s on 4 vCPUs (AMD EPYC).", "phonopy, phonon dispersion from given force constants (2 atoms): 2 s on 4 vCPUs (AMD EPYC).", "Together these used 76 vCPU-seconds."]}}